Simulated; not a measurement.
{"formula": "Bi2O3", "space_group": "R-3c", "property": "refractive index and optical absorption", "method": {"name": "r²SCAN by independent particles, moved to HSE06's gap, without excitons, local fields, phonons or spin–orbit coupling", "program": "dft", "known_error": "In our tests on 54 crystals with direct gaps over 1.2 eV, it missed the refractive index measured below the gap by 3% on average, while Abbe numbers were about a quarter too high, and absorption near the edge was often only half the measured."}, "notes": ["If p, d or f levels of Bi form a band edge, spin–orbit coupling mixes them, which can brighten a weak or forbidden transition, though not one that parity forbids.", "The onsets share the error of HSE06's gap. In our tests on 56 compounds of Tl, Pb or Bi, HSE06 without spin–orbit coupling missed the measured gap by 0.5 eV on average, and was usually too wide.", "Coordinates of k are in the reciprocal axes of the conventional cell.", "The remaining notes are on the crystal's structure and ground state.", "With spin–orbit coupling a gap in r²SCAN is usually too narrow, so it needn't be nearer the real one than the gap without."], "caution": "Some of these results are doubtful; see the notes after them.", "structure": {"cell": {"a": 6.368, "c": 13.802}, "sites": [["Bi", "12c", 0, 0, 0.1352], ["O", "18e", 0.2495, 0, 0.25]], "relaxed_in": "r²SCAN", "starting_structure": "a calculated one from the Alexandria database"}, "values": {"refractive_index_at_long_wavelengths": 2.47, "electronic_permittivity": 6.08, "refractive_index_at_589_nm": 2.6, "refractive_index_at_589_nm_by_polarisation": {"across c": 2.61, "along c": 2.57}, "birefringence_at_long_wavelengths": 0.015, "birefringence_at_589_nm": 0.035, "abbe_number": 15, "onset_of_direct_absorption_at_1_per_μm_eV": 3.7, "onset_above_band_gap_eV": 0.43, "onset_of_direct_absorption_at_10_per_μm_eV": 3.84, "direct_absorption_at_589_nm_per_μm": 0, "efficiency_of_an_ideal_solar_cell_0.5_μm_thick_by_direct_absorption_percent": 0.5}, "measured": ["Measured on Bi2O3 (cubic): refractive index 2.42 (at 589 nm).", "Measured on Bi2O3 (monoclinic, P21/c): refractive index 2.45 (at 589 nm, only one index listed).", "Measured on Bi2O3 (P21/c): refractive index 2.45 (at 589 nm)."], "ground_state": {"method": "r²SCAN", "program": "dft", "energy_above_hull_meV_per_atom": 44, "magnetic_order": "none"}, "notes_on_the_results": {"notes": ["Every transition is moved up by 0.61 eV, which makes the least direct gap 3.70 eV, as in HSE06. The band gap in HSE06 is 3.26 eV, and without phonons nothing is absorbed between the two.", "The transition across r²SCAN's least direct gap, at a point near k = (0, 0.52, 0.62), is forbidden or nearly so: its Kane energy 2|p|²/m is under 0.01 eV. The first transition at that point whose mean Kane energy is 1 eV or more lies 0.71 eV higher.", "Up to 11 eV, the mean ε₂, smoothed by 0.1 eV, has peaks of 7.8 at 4.3 eV, 8.2 at 5.7 eV and 8.3 at 6.9 eV.", "Spin–orbit coupling, which is left out, narrows the least direct gap by 0.27 eV, and may move the onsets by as much.", "The remaining notes are on the crystal's structure and ground state.", "The crystal lies 44 meV per atom above another structure of this formula, a measured one (COD 1526458) in space group P2_1/c.", "Without spin–orbit coupling, a wide gap in r²SCAN of an oxide of Bi is typically within about 10% of the measured edge of absorption."]}, "run_times": {"this_property": ["HSE06 single point with band energies (10 atoms, 4×4×4 k-mesh, bands at 3 k-points): 14 s on 16 vCPUs (AMD EPYC).", "r²SCAN single point with independent-particle optics (10 atoms, 98 k-points, 82 bands, k·p interpolation between the k-points): 22 s on 4 vCPUs (AMD EPYC).", "r²SCAN single point with independent-particle optics (10 atoms, 98 k-points, 1 k-point for the optics, 18 empty bands): 7 s on 4 vCPUs (AMD EPYC).", "Together these used 5.7 vCPU-minutes."]}}